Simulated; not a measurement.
{"formula": "HfCuSi2", "space_group": "P4/nmm", "property": "electron–phonon coupling and superconductivity", "method": {"name": "Harmonic phonons and their coupling to the electrons by linear response in PBEsol, with spin–orbit coupling, and then the isotropic Eliashberg equations, with an assumed μ* of 0.13, the conventional value (arXiv:cond-mat/9604124), which we take at the phonons' root mean square energy", "program": "dft", "known_error": "In our tests on 11 heavy superconductors it gave 0.4 to 3.4 times the measured transition temperatures, and typically 0.8 times."}, "notes": ["The mesh of phonons stands for a supercell 14 Å wide. The electrons' smearing of 0.4 eV, with which the phonons were calculated, can hide a weak charge-density wave. For the sums over the Fermi surface, the phonons and their coupling were interpolated onto a much denser mesh.", "A transition temperature of zero means that none was found down to 0.1 K.", "Our own script gets the gap at 0 K, which is Δ and not 2Δ, from the isotropic transition by Mitrović's fit, the coherence length from that gap, and the penetration depth from λ and the plasma energy, as means over directions for a crystal without defects.", "It's in PBEsol since we don't run r²SCAN's linear response with spin–orbit coupling."], "caution": "Some of these results are doubtful; see the notes after them.", "values": {"electron_phonon_coupling_lambda": 0.35, "lambda_by_the_element_that_moves": {"Hf": 0.11, "Cu": 0.07, "Si": 0.17}, "three_lowest_branches_share_of_lambda_percent": 20, "most_strongly_coupled_share_of_the_zone_that_gives_half_of_lambda_percent": 43, "superconducting_temperature_K": 0.14, "superconducting_temperature_at_other_mu_star_K": {"0.10": 0.45, "0.16": 0}, "superconducting_temperature_anisotropic_K": 0.16, "superconducting_temperature_by_mcmillans_formula_K": 0.17, "superconducting_temperature_by_allen_and_dynes_formula_K": 0.17, "superconducting_gap_meV": 0.021, "london_penetration_depth_nm": 52, "coherence_length_nm": 4000, "sommerfeld_coefficient_with_phonon_enhancement_mJ_per_K2_per_mol_of_formula_units": 4.7, "states_of_both_spins_at_fermi_level_per_eV_per_atom": 0.36, "plasma_energy_eV": 4.4, "root_mean_square_fermi_speed_1e6_m_per_s": 0.55, "coupling_weighted_logarithmic_mean_phonon_energy_meV": 23, "coupling_weighted_root_mean_square_phonon_energy_meV": 28, "lambda_times_mean_square_phonon_energy_meV2": 280, "phonon_energy_below_which_half_of_lambda_lies_meV": 23, "highest_phonon_energy_meV": 48}, "structure": {"origin_choice": 2, "cell": {"a": 3.661, "c": 8.991}, "sites": [["Hf", "2c", 0.25, 0.25, 0.2662], ["Cu", "2a", 0.75, 0.25, 0], ["Si", "2b", 0.75, 0.25, 0.5], ["Si", "2c", 0.25, 0.25, 0.8299]], "relaxed_in": "r²SCAN", "starting_structure": "a calculated one from the Materials Project"}, "ground_state": {"method": "r²SCAN", "program": "dft", "energy_above_hull_meV_per_atom": 8, "magnetic_order": "none"}, "notes_on_the_results": {"notes": ["The values aren't for the structure given, but for the one to which it relaxes again in PBEsol without spin–orbit coupling, where its volume is 1.8% smaller.", "The anisotropic transition temperature is from equations that let the gap vary over the Fermi surface, and follow the density of states away from the Fermi level. At a quarter of that temperature, the middle 90% of the states at the Fermi level have gaps of 0.019 to 0.031 meV, a spread of 50% of their mean. With a transition under 1 K, that spread is unsure, and isn't among the values.", "With an eighth of the points on the mesh for the Fermi surface, λ comes out 2% lower, and the transition within 0.1 K. The full mesh's density of states is within 3% of the converged one. The phonons' own mesh wasn't refined. At q = (0, 0, 0.5), q = (0.5, 0, 0.5) and q = (0.5, 0.5, 0.5) in the reciprocal axes of the cell that is given, where a distortion would double the primitive cell, the phonons are merely interpolated, so an instability there could be missed."]}, "run_times": {"this_property": ["PBEsol single point, 2 runs (8 atoms): 4 s (100 k-points) and 12 s (726 k-points) on 4 vCPUs (AMD EPYC).", "PBEsol relaxation (8 atoms, 294 k-points, 5 steps): 10 s on 4 vCPUs (AMD EPYC).", "PBEsol+SOC DFPT electron–phonon coupling with its ground state, Boltzmann resistivity and Eliashberg equations (8 atoms, 128 k-points, 16-point q-mesh, 3,456-point fine k- and q-mesh): 2.2 h on 60 vCPUs (Intel Xeon).", "Together these used 134 vCPU-hours."]}}